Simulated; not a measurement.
{"series": "WOF4* + Si* → WOF3* + SiF* on tetragonal WSi₂(112)", "what_changes": "the layer that covers the face", "about": "These values are gathered from the members' own records, and the series may have further members that aren't given here. A pair of members is compared in the methods that have both. The methods disagree on it if two put it in opposite orders, each by more than any stated margin, and it's otherwise too close to tell if one is within that margin. Signs are counted likewise. A percentage is null where the mean size is within the margin. Agreement between methods doesn't show that they're right.", "quantities": [{"quantity": "the top above the reactants, in eV", "methods_and_checks": ["Plane-wave PAW DFT. rev-vdW-DF2 made the structures and vibrations, from starts that learned potentials proposed, and r²SCAN+rVV10, optB88-vdW and RPBE are single points on those structures. optB88-vdW is close kin to rev-vdW-DF2, so their agreement shows little. RPBE has no dispersion, so it binds large fragments too weakly, to the slab and to each other. A star marks what is adsorbed. Energies are electronic, with no zero-point energy unless they say so. PET-MAD ran with D3 dispersion. A covered cell keeps its whole layer, and no barrier to getting through that is counted. Against 15 barriers of small molecules on Ru, Rh, Ir and NiAl, derived from measurements (three are those of functionals that match molecular beams, one of them RPBE), the mean absolute error was 0.41 eV (46% of the mean size) in rev-vdW-DF2, 0.50 (55%) in r²SCAN+rVV10, 0.35 (39%) in optB88-vdW and 0.16 (18%) in RPBE. On average rev-vdW-DF2 put the 7 from the gas 0.56 eV (77%) too low, the 5 splittings on the surface 0.29 eV (31%) too low and the 3 recombinations 0.28 eV (22%) too high. In rev-vdW-DF2, 29 differences between them of over 0.2 eV (0.87 on average) were 58% off, and 86% had the right sign. So rev-vdW-DF2 missed our pass mark (0.2 eV and 25%, with differences under 50% off and 85% right in sign). RPBE met it. Trends between faces are barely tested. No measured case had a halogen, a precursor or a large ligand, or was on Mo or a silicide. That check is of clean faces. Among spectators only two values were checked, water's binding among O on Ru and CO's barrier to burning among O on Rh (with 0.44 of a layer, against the measured 0.5), and the mean absolute error was 0.18 eV (20% of the mean size) in rev-vdW-DF2, 0.33 (37%) in r²SCAN+rVV10, 0.18 (21%) in optB88-vdW and 0.27 (30%) in RPBE. These are too few for a pass."], "members": [{"member": "none", "rev-vdW-DF2": 0.39, "r²SCAN+rVV10": 0.46, "optB88-vdW": 0.36, "RPBE": 0.57}, {"member": "O*, 16 in the cell, or 12.9 a nm²", "note": "Its own record lists doubts. ", "r²SCAN+rVV10": 2.76, "optB88-vdW": 2.98, "RPBE": 2.67}, {"member": "Si*, 18 in the cell, or 14.5 a nm²", "note": "Its own record lists doubts. ", "rev-vdW-DF2": 0.98, "r²SCAN+rVV10": 1.1, "optB88-vdW": 1.05, "RPBE": 0.95}]}]}